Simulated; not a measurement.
{"formula": "Sr2MnGe2O7", "space_group": "P-42_1m", "property": "piezoelectric response", "method": {"name": "r²SCAN+U (U = 1.7 eV on Mn), from the Berry phases and stresses of strained cells, the Born charges and the vibrations at Γ, at 0 K, with those charges from Berry phases, and with the electronic permittivity in HSE06, in its magnetic order", "program": "dft", "known_error": "In our tests of r²SCAN on three crystals like wurtzite, d₃₃ was 2 to 20% from the measured one, and a soft crystal's coefficients, or those whose electrons' and atoms' parts largely cancel, can be much further off; none of those tests was on a magnet."}, "notes": ["Perturbation theory here doesn't take r²SCAN with spin, so the electronic permittivity, on which k² and g rest in part, is HSE06's. In our tests HSE06's electronic permittivity was 5% below the measured one in MnO, and 7 to 25% below PBEsol+U's in four oxides.", "The coefficients are the independent ones of one domain, in Voigt's notation, with x along a and y in the plane of a and b. e is for a held strain, and d for a free crystal.", "The remaining notes are on the crystal's structure and ground state.", "In our tests on oxides of divalent Mn or Ni, the gap in r²SCAN with a U was mostly too narrow, by up to 1.8 eV.", "r²SCAN+U can choose the wrong magnetic order, or give one to a crystal that really has none."], "caution": "Some of these results are doubtful; see the notes after them.", "values": {"largest_longitudinal_e_C_per_m2": 0.01, "largest_longitudinal_d_pC_per_N": 0.0, "largest_shear_d_pC_per_N": 1.9, "size_of_hydrostatic_d_pC_per_N": 0.0, "largest_longitudinal_g_mV_m_per_N": 0.4, "largest_thickness_coupling_k2_percent": 0.0, "largest_shear_thickness_coupling_k2_percent": 0.0, "largest_clamped_film_e31f_C_per_m2": 0.08, "largest_harvesting_figure_GPa": 0.1, "e_C_per_m2": {"e14": 0.02, "e36": -0.08}, "d_pC_per_N": {"d14": 0.9, "d36": -1.9}, "elastic_constants_GPa": {"C11": 122, "C12": 73.3, "C13": 51.6, "C33": 130, "C44": 25.3, "C66": 40.2}}, "structure": {"cell": {"a": 8.294, "c": 5.32}, "sites": [["Sr", "4e", 0.1661, 0.6661, 0.4939], ["Mn", "2a", 0, 0, 0], ["Ge", "4e", 0.359, 0.859, 0.0565], ["O", "2c", 0, 0.5, 0.8127], ["O", "4e", 0.3614, 0.8614, 0.7327], ["O", "8f", 0.0806, 0.1843, 0.7835]], "relaxed_in": "r²SCAN+U (U = 1.7 eV on Mn)", "starting_structure": "a calculated one from the Materials Project"}, "ground_state": {"method": "r²SCAN+U", "program": "dft", "energy_above_hull_meV_per_atom": 0, "magnetic_order": "antiferromagnetic"}, "notes_on_the_results": {"notes": ["The longitudinal e is largest in size along (x, y, z) = (0.58, 0.58, 0.58), at −0.01 C/m². Of that, +0.08 comes from the electrons with the atoms held, and −0.09 from the atoms' shifts, to which the vibration at 712 cm⁻¹ (83% O and 17% Ge, by kinetic energy) gives −0.13.", "A plate's most nearly longitudinal thickness vibration has a coupling k² of under 0.1%, however the plate is cut. A shear thickness vibration's k² is under 0.1% in any cut.", "In a film that its substrate holds in the plane, the transverse coefficient e₃₁,f, which is the charge on its faces for a stretch in the plane, is up to 0.08 C/m² in size, with the film's normal along (x, y, z) = (0.13, 0.13, 0.98). With that normal, e₃₁,f is +0.08 C/m² for a stretch along (x, y, z) = (0.71, −0.71, 0.00), against −0.07 for one across that. Of the +0.08, −0.06 comes from the electrons with the atoms held, and +0.14 from the atoms' shifts, to which the vibration at 199 cm⁻¹ (61% Sr, 17% Ge and 17% O, by kinetic energy) gives +0.18. The harvesting figure e₃₁,f²/ε is up to 0.1 GPa, with the normal along c, where the film's relative permittivity is 7.3.", "In size, the largest longitudinal d is 0.0 pC/N, along (x, y, z) = (0.58, 0.58, 0.58). The largest voltage coefficient g of a plate with electrodes on its faces, which is d over the free crystal's permittivity, both along its normal, is 0.4 mV m/N, along (x, y, z) = (0.55, 0.55, 0.63). The largest shear coefficient of any cut is 1.9 pC/N in size, with the field along c, and the shear in the plane normal to the field. The crystal isn't polar, so an equal pressure on all sides gives no polarisation.", "No total e here reaches 0.1 C/m², and two programs' values can differ by 0.02 C/m², so e and the figures that follow from it are rough.", "For comparison, the crystal was relaxed again and calculated wholly in PBEsol, with a U of 3.9 eV on Mn. Its volume there is 0.8% smaller. That gives a largest longitudinal e of 0.02 C/m² and d of 0.7 pC/N. That relaxation, and any run in PBEsol with phonons or Berry phases, count in this record's times, but not in its values."]}, "run_times": {"this_property": ["r²SCAN+U finite-difference Γ-point phonons with their ground state (24 atoms, 54 k-points, spin-polarised): 2.1 min on one H100 GPU.", "r²SCAN+U single point with Berry-phase polarisation, 15 runs (24 atoms, spin-polarised): from 63 s (45 k-points) to 4.7 min (96 k-points) on 16 vCPUs, summing to 41 min.", "r²SCAN+U single point with Berry-phase polarisation, 10 runs (24 atoms, 96 k-points, spin-polarised): 17 to 18 s each on one H100 GPU, summing to 2.9 min.", "r²SCAN+U single point with Berry-phase polarisation, 4 runs (24 atoms, 45 k-points, spin-polarised): 3.0 to 3.9 min each on 4 vCPUs, summing to 14 min.", "HSE06 single point (24 atoms, 16 k-points, spin-polarised): 68 s on 16 vCPUs (Intel Xeon).", "HSE06 DFPT permittivity and Born charges with their ground state (24 atoms, 16 k-points, spin-polarised): 11 min on 32 vCPUs (Intel Xeon).", "PBEsol+U single point (24 atoms, 24 k-points, spin-polarised): 33 s on 4 vCPUs (Intel Xeon Platinum 8488C).", "PBEsol+U single point (24 atoms, 175 k-points, spin-polarised): 17 s on 16 vCPUs (AMD EPYC).", "PBEsol+U relaxation (24 atoms, 24 k-points, spin-polarised, 6 steps): 27 s on 4 vCPUs (AMD EPYC 9R45).", "PBEsol+U single point with band energies (24 atoms, 175 k-points, bands at 43 k-points, spin-polarised): 25 s on 16 vCPUs (AMD EPYC).", "PBEsol+U single point with band energies (24 atoms, 175 k-points, bands at 6 k-points, spin-polarised): 93 s on 4 vCPUs (Intel Xeon 6975P-C).", "PBEsol+U DFPT Γ-point phonons, permittivity and Born charges with their ground state (24 atoms, 54 k-points, 96-point k-mesh for the field's response in a reduced basis, spin-polarised): 25 min on 16 vCPUs (AMD EPYC).", "PBEsol+U single point with Berry-phase polarisation, 5 runs (24 atoms, 45 k-points, spin-polarised): 3.5 to 5.1 min each on 4 vCPUs (Intel Xeon), summing to 21 min.", "Together these used 27 vCPU-hours and 5.0 min of an H100."]}}